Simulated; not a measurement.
{"formula": "Rb2UGeTe4", "space_group": "P2/m", "property": "effective masses", "method": {"name": "r²SCAN+rVV10 without spin–orbit coupling or phonons, as the bare bands' conductivity masses, averaged over each edge's carriers at 300 K", "program": "The DFT code and BoltzTraP2 26.3.1"}, "notes": ["A carrier's mass is the harmonic mean over directions.", "The distance to the next band is the least at one k-point, among the states within 0.1 eV of the edge.", "The moments are held in their order, which a real crystal may have lost at 300 K. Another order, even of nearly the same energy, can halve or double a heavy mass.", "Values are capped at 50 mₑ. A heavier mass is only rough, and the interpolation's noise can make it far too light.", "In reality an actinide's 5f bands are much changed by spin–orbit coupling and by correlation, which are left out, so the figures for any edge that is made of them are only a rough guide.", "The remaining notes are on the crystal's structure and ground state.", "A partly filled 5f shell has several states in r²SCAN, and a calculation can end in one that is up to 0.1 eV per atom above the lowest, with another gap and another ranking of the magnetic orders.", "The ground state's moments on uranium are the spins alone, without the orbital moments that spin–orbit coupling brings. The real moments on uranium, and their order, may be quite different, or they may vanish.", "The ground state's two gaps alone don't show whether spin–orbit coupling has inverted the bands.", "With spin–orbit coupling a gap in r²SCAN+rVV10 is usually too narrow, unless the bands are inverted, so it needn't be nearer the real one than the gap without.", "r²SCAN+rVV10 can choose the wrong magnetic order, or give one to a crystal that really has none."], "caution": "Some of these results are doubtful; see the notes after them.", "structure": {"cell": {"a": 7.774, "b": 4.516, "c": 8.69, "beta": 107.04}, "sites": [["Rb", "1a", 0, 0, 0], ["Rb", "1e", 0.5, 0.5, 0], ["U", "1f", 0, 0.5, 0.5], ["Ge", "1g", 0.5, 0, 0.5], ["Te", "2m", 0.2368, 0, 0.6982], ["Te", "2n", 0.2678, 0.5, 0.308]], "relaxed_in": "r²SCAN+rVV10", "starting_structure": "a calculated one from the Alexandria database"}, "values": {"electron_mass_mₑ": 6.4, "electron_masses_by_direction_mₑ": {"along b": 2.8, "at 2° from [10−1]": 10, "at 4° from [101]": "over 50"}, "electron_density_of_states_mass_mₑ": 5.8, "effective_density_of_conduction_states_at_300_K_per_cm3": 3.5e+20, "distance_to_the_next_conduction_band_of_its_spin_eV": 0.22, "hole_mass_mₑ": 1.0, "hole_masses_by_direction_mₑ": {"along b": 0.35, "along [101]": 11, "at 7° from [10−1]": "over 50"}, "hole_density_of_states_mass_mₑ": 2.5, "effective_density_of_valence_states_at_300_K_per_cm3": 9.6e+19, "distance_to_the_next_valence_band_of_its_spin_eV": 0.35}, "ground_state": {"method": "r²SCAN+rVV10", "program": "dft", "energy_above_hull_meV_per_atom": 50, "magnetic_order": "antiferromagnetic"}, "notes_on_the_results": {"notes": ["Electrons: 2.77 mₑ along b, 10.0 at 2° from [10−1] and 130 at 4° from [101], with a harmonic mean of 6.41. Their density-of-states mass, with all bands and valleys, is 5.79 mₑ. At the edge's own wavevector, the next band of its spin lies 0.26 eV higher. Among the states within 0.1 eV of the edge, that vertical distance falls to about 0.22 eV.", "Holes: 0.35 mₑ along b, 11.0 along [101] and 2500 at 7° from [10−1], with a harmonic mean of 1.01. Their density-of-states mass, with all bands and valleys, is 2.45 mₑ. At the edge's own wavevector, the next band of its spin lies 0.44 eV lower. Among the states within 0.1 eV of the edge, that vertical distance falls to about 0.35 eV.", "HSE06 puts a band edge in another valley, so the masses may differ from these.", "The gap of these bands, 0.46 eV, is well under HSE06's, 1.52, so their edges may be other states than the real ones, or have other shapes.", "The magnetic cell is twice as large as the crystal's primitive cell. That folds the bands, so the next band can be the same one, brought from another wavevector.", "The remaining notes are on the crystal's structure and ground state.", "In r²SCAN+rVV10, a gap as narrow as this crystal's is often half the real one, or less."], "on_the_method": {"known_error": "We have no test on magnets or on bands as narrow as its electrons', whose masses depend strongly on the functional, and whose real carriers often hop as small polarons."}}, "run_times": {"this_property": ["r²SCAN+rVV10 single point with band energies, 6 runs (16 atoms, 72 k-points, spin-polarised): from 97 s (bands at 33 k-points) to 8.8 min (bands at 320 k-points) on 16 vCPUs, summing to 30 min.", "BoltzTraP2, band interpolation and Boltzmann transport (16 atoms, 10 bands, 395 irreducible k-points): 4 s on 4 vCPUs (AMD EPYC).", "Together these used 8.0 vCPU-hours."]}}